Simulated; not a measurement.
{"formula": "AgInS2", "space_group": "Pna2_1", "property": "point defect", "of": {"defect": "interstitial H"}, "method": {"name": "HSE06 supercell at one k-point, with the atoms held where r²SCAN left them after a search in PBEsol, and corrected for its size", "program": "VASP 6.6.1, with our DFT code for the band gap and the permittivities, and pydefect 0.10.1 for the correction", "known_error": "Hydrogen's levels were 0.09 eV from measured ones on average in eight semiconductors."}, "notes": ["Charges from +1 to −1 were calculated, in a supercell of 48 atoms whose images lie 9.8 Å apart. There, at one mean-value k-point, away from Γ, VASP relaxed 13 defect structures with PBEsol, and then, with r²SCAN, the best at each charge that the defect held. A relaxation stops, often at its first step in the second functional, once it is predicted to gain under 4 meV more in the first or 8 meV in the second, and that gain is counted. One that runs out of steps may have up to 50 meV left. The size correction (after Kumagai and Oba) uses a static permittivity of 9.1 to 9.7 by axis.", "Only its likeliest places were calculated, so a lower one may have been missed. Only the nearest neighbours are listed, so longer bonds may be left out.", "A shallow level's depth isn't the hybrid's own, since the model takes its mass and permittivity from the study in r²SCAN.", "The remaining notes are on the crystal's structure and ground state.", "r²SCAN puts Cu's and Ag's filled d levels too high, so such a compound's gap is typically 0.6 to 1.1 eV too narrow, and can close."], "caution": "Some of these results are doubtful; see the notes after them.", "values": {"host_band_gap_eV": 1.6, "stable_charges": [1, 0], "transition_levels": [{"charges": "+1/0", "above_valence_band_eV": 1.58, "below_conduction_band_eV": 0.02, "kind": "shallow donor"}]}, "structure": {"cell": {"a": 7.049, "b": 8.297, "c": 6.744}, "sites": [["Ag", "4a", 0.0883, 0.124, 0], ["In", "4a", 0.0771, 0.6258, -0.0046], ["S", "4a", 0.0719, 0.6217, 0.3637], ["S", "4a", 0.0892, 0.1285, 0.3786]], "relaxed_in": "r²SCAN", "starting_structure": "a measured one from the Crystallography Open Database"}, "ground_state": {"method": "r²SCAN", "program": "our DFT code", "energy_above_hull_meV_per_atom": 0, "magnetic_order": "none"}, "notes_on_the_results": {"notes": ["VASP then ran HSE06 on three of the defect's structures and on the perfect cell, with the atoms held. Those are the states that were stable in r²SCAN or might become so, and the hybrid hasn't tested any other charge. The valence-band top is the perfect cell's highest level, moved by r²SCAN's step from its k-point to the true top, and the gap of 1.6 eV is HSE06's by our DFT code.", "As the Fermi level rises through the gap, the defect's charge goes from +1 to 0. (+1/0) is shallow: no deeper state of its electron was found, and a hydrogen-like model with a calculated band mass of 0.16 free-electron masses binds it by roughly 0.024 eV. No negative state was found to be stable in the gap (though the crossing (+1/−1) lies only 0.16 eV inside the conduction band).", "Counting from the valence-band top, the study from r²SCAN's energies, in the same gap, has (+1/0) shallow, about 0.024 eV from the conduction-band bottom by a hydrogen-like model.", "At a charge of +1, it has 1 S at 1.35 Å, and one Ag atom has moved 0.8 Å away from it.", "Another form of this crystal is 1 meV per atom lower, so this one may be unstable to a distortion that this supercell can't hold."]}, "run_times": {"this_property": ["Our DFT code, r²SCAN single point (16 atoms, 36 k-points): 14 s on 4 vCPUs (AMD EPYC).", "Our DFT code, HSE06 single point (16 atoms, 54 k-points): 3.7 min on 16 vCPUs (AMD EPYC).", "Our DFT code, r²SCAN single point with band energies (16 atoms, 54 k-points, bands at 4 k-points): 22 s on 4 vCPUs (AMD EPYC).", "Our DFT code, r²SCAN DFPT Γ-point phonons, permittivity and Born charges with their ground state (16 atoms, 72 k-points, 294-point k-mesh for the density and further k-points of its own for the field's response): 3.9 min on 16 vCPUs (AMD EPYC).", "pydefect, finite-size charge corrections, 16 runs: 2 to 3 s each on 4 vCPUs, summing to 34 s.", "Its runs, timed or not, include those on the perfect crystal, and the semilocal search for the defect's structures."]}}